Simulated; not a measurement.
{"formula": "Pt2ZrO6", "space_group": "P-31m", "property": "orbital make-up of the electronic states", "method": {"name": "r²SCAN, with Löwdin's projections of the states", "program": "our DFT code", "known_error": "In our tests on 61 crystals, our DFT code and VASP agreed within 0.05 eV on a centre and 1 point on a share nine times in ten, but another choice of orbitals often changes a share by 10 to 60% of itself, and typically moves a centre by 0.1 eV, or by 0.3 for an early metal's d and 0.7 for a metal's p."}, "notes": ["Our DFT code projects the states on free atoms' orbitals, made orthogonal by Löwdin's method, and our own script averages over energy, so counts and shares are approximate.", "A shell's centre is the mean energy of the middle 80% of its filled states, over all its element's atoms, and its marks are the means around their 10% and 90% points. Its count includes its share of the bonds, so a formally empty shell has one too.", "What a shell has below the lowest energy that is counted, as in the 2s bands of N, O and F, is left out, so its count can be short.", "Energies are from the valence-band top, and states are counted down to −12 eV. A shell may have gaps between its marks, so its centre is a mean and needn't be a level. Weight in a distant band can pull a mark far out, and the centre too.", "The shares of the highest filled and the lowest empty state are means over any states that are degenerate with them. Those within 0.3 eV can differ, since a flatter band nearby can outweigh that state.", "The rest of the states lies in shells that aren't named, such as most elements' outer s, or in no orbital, as between the atoms. Most metals' empty p shells aren't projected on, so their neighbours' counts and shares take in part of that weight.", "These states are calculated without spin–orbit coupling, which would split Pt 5d.", "The remaining notes are on the crystal's structure and ground state.", "In our tests on compounds of Rh, Ir, Pd, Pt or Au with oxygen or a halogen, the gap in r²SCAN was typically 30 to 50% narrower than HSE06's, which may itself be too wide.", "With spin–orbit coupling a gap in r²SCAN is usually too narrow, so it needn't be nearer the real one than the gap without."], "structure": {"cell": {"a": 5.198, "c": 4.426}, "sites": [["Pt", "2c", "1/3", "2/3", 0], ["Zr", "1b", 0, 0, 0.5], ["O", "6k", 0.3406, 0, 0.2365]], "relaxed_in": "r²SCAN", "starting_structure": "a calculated one from the Alexandria database"}, "values": {"filled_shells": {"Pt 5d": {"electrons_per_atom": 7.6, "centre_eV": -3.76, "lower_mark_eV": -6.9, "upper_mark_eV": -0.5}, "Zr 4d": {"electrons_per_atom": 1.7, "centre_eV": -4.05, "lower_mark_eV": -6.9, "upper_mark_eV": -0.8}, "O 2p": {"electrons_per_atom": 4.9, "centre_eV": -3.77, "lower_mark_eV": -6.8, "upper_mark_eV": -0.7}}, "shares_within_0.3_eV_of_the_valence_band_top_percent": {"O 2p": 56, "Pt 5d": 40, "Zr 4d": 2, "the rest": 2}, "shares_within_0.3_eV_of_the_conduction_band_bottom_percent": {"Pt 5d": 40, "Zr 4d": 28, "O 2p": 23, "the rest": 9}, "shares_of_the_highest_filled_state_percent": {"O 2p": 55, "Pt 5d": 41, "Zr 4d": 2, "the rest": 2}, "shares_of_the_lowest_empty_state_percent": {"Zr 4d": 36, "Pt 5d": 35, "O 2p": 23, "the rest": 6}}, "ground_state": {"method": "r²SCAN", "program": "our DFT code", "energy_above_hull_meV_per_atom": 68, "magnetic_order": "none"}, "run_times": {"this_property": ["Our DFT code, r²SCAN single point with density of states (9 atoms, 6×6×6 k-mesh, 1,872-point k-mesh for the density of states): 9 s on 16 vCPUs (AMD EPYC)."]}}